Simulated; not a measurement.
{"formula": "Ba4Bi5As2", "space_group": "P2/m", "property": "plasma frequency and Fermi velocity", "method": {"name": "r²SCAN+rVV10", "program": "The DFT code and BoltzTraP2 26.3.1", "known_error": "In our tests on 28 metals, its plasma frequencies missed the measured ones by 13% in the median and were mostly too high, most of all in the magnets Fe and FeSn, at 1.7 and 2.6 times the measured."}, "notes": ["BoltzTraP2 interpolated the bands from 8326 irreducible k-points. The sums over the Fermi surface are at 300 K, without spin–orbit coupling. The plasma frequency is Drude's, unscreened. All electrons are taken to have one mean free path λ, which isn't calculated. Correlations that make electrons heavier are left out."], "structure": {"cell": {"a": 8.155, "b": 4.949, "c": 9.657, "beta": 96.38}, "sites": [["Ba", "2m", 0.2684, 0, 0.5823], ["Ba", "2m", 0.2864, 0, 0.1385], ["Bi", "1b", 0, 0.5, 0], ["Bi", "2n", 0.031, 0.5, 0.3334], ["Bi", "2n", 0.348, 0.5, 0.8616], ["As", "2n", 0.4234, 0.5, 0.3821]], "relaxed_in": "r²SCAN+rVV10", "starting_structure": "a calculated one from the Alexandria database"}, "values": {"plasma_frequency_eV": 3.69, "rms_fermi_velocity_1e5_m_per_s": 6.93, "resistivity_times_mean_free_path_1e-16_ohm_m2": 27.8, "lowest_plasma_frequency_eV": 2.58, "highest_plasma_frequency_eV": 5.01, "resistivity_times_mean_free_path_along_best_axis_1e-16_ohm_m2": 17.9, "resistivity_times_mean_free_path_along_worst_axis_1e-16_ohm_m2": 39.1}, "ground_state": {"method": "r²SCAN+rVV10", "program": "dft", "energy_above_hull_meV_per_atom": 40, "magnetic_order": "none"}, "notes_on_the_results": {"notes": ["The plasma frequency is 5.01 eV along c, 3.03 normal to the bc plane and 2.58 along b, with a root mean square of 3.69. On their own k-mesh, these sums have 0.38 states per eV and atom at the Fermi level.", "The resistivity times λ is 17.9 × 10⁻¹⁶ Ω m² at 2° from c, 37.8 at 2° from the normal to the bc plane and 39.1 along b, with a harmonic mean of 27.8.", "The remaining notes are on the crystal's structure and ground state.", "Spin–orbit coupling takes the ground state's density of states at the Fermi level from 0.38 to 0.30 per eV per atom."]}, "run_times": {"this_property": ["r²SCAN+rVV10 single point with band energies, 15 runs (11 atoms, 120 k-points): from 15 s (bands at 63 k-points) to 2.2 min (bands at 2,082 k-points) on 16 vCPUs (AMD EPYC), summing to 15 min.", "BoltzTraP2, band interpolation and Boltzmann transport, 5 runs (11 atoms): from 4 s (6 bands, 63 irreducible k-points) to 56 s (7 bands, 3,000 irreducible k-points) on 4 vCPUs (AMD EPYC), summing to 81 s.", "BoltzTraP2, band interpolation and Boltzmann transport (11 atoms, 7 bands, 8,326 irreducible k-points): 2.9 min on 32 vCPUs (Intel Xeon).", "Together these used 5.7 vCPU-hours."]}}